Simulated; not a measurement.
{"formula": "WSeS", "space_group": "P-3m1", "property": "point defect", "of": {"defect": "S vacancy", "site": ["S", "2d", "1/3", "2/3", 0.9393]}, "method": {"name": "DD-RSH-CAM supercell at one k-point, with the atoms held where r²SCAN+rVV10 left them after a search in PBEsol, and corrected for its size", "program": "VASP 6.6.1, with our DFT code for the band gap and the permittivities, and pydefect 0.10.1 for the correction", "known_error": "Seven anion vacancies' levels were 0.2 eV from measured ones on average."}, "notes": ["Charges from +2 to −2 were calculated, in a supercell of 108 atoms whose images lie 9.7 Å apart. There, at one mean-value k-point, away from Γ, VASP relaxed ten defect structures with PBEsol, and then, with r²SCAN+rVV10, the best at each charge that the defect held. A relaxation stops, often at its first step in the second functional, once it is predicted to gain under 4 meV more in the first or 8 meV in the second, and that gain is counted. One that runs out of steps may have up to 50 meV left. The size correction (after Kumagai and Oba) uses a static permittivity taken as 5.9 to 14.1 by axis. In our DFT code's perturbation theory with r²SCAN a polar vibration is too near zero in frequency to fix the permittivity, and that vibration is taken as real and very soft. Of two sites it is on the one that is lowest at a charge of +2, by 0.00 eV in PBEsol. Its other charges were started only there, and on another site its levels may differ.", "The remaining notes are on the crystal's structure and ground state.", "With spin–orbit coupling a gap in r²SCAN+rVV10 is usually too narrow, so it needn't be nearer the real one than the gap without."], "caution": "Some of these results are doubtful; see the notes after them.", "values": {"stable_charges": null, "transition_levels": null}, "structure": {"cell": {"a": 3.232, "c": 25.659}, "sites": [["W", "2d", "1/3", "2/3", 0.1207], ["W", "2d", "1/3", "2/3", 0.6293], ["Se", "2d", "1/3", "2/3", 0.3048], ["Se", "2d", "1/3", "2/3", 0.4365], ["S", "2d", "1/3", "2/3", 0.8191], ["S", "2d", "1/3", "2/3", 0.9393]], "relaxed_in": "r²SCAN+rVV10", "starting_structure": "a calculated one from the Alexandria database"}, "ground_state": {"method": "r²SCAN+rVV10", "program": "our DFT code", "energy_above_hull_meV_per_atom": 13, "magnetic_order": "none"}, "notes_on_the_results": {"notes": ["VASP then ran DD-RSH-CAM on three of the defect's structures and on the perfect cell, with the atoms held. Those are the states that were stable in r²SCAN or might become so, and the hybrid hasn't tested any other charge. The valence-band top is the perfect cell's highest level, moved by r²SCAN's step from its k-point to the true top, and the gap of 1.2 eV is DD-RSH-CAM's by our DFT code. These values leave out spin–orbit coupling, which narrows the ground state's gap by 0.11 eV. DD-RSH-CAM's share of exact exchange falls from 100% at short range to 9% at long range, which is the inverse of the crystal's electronic permittivity, and is half way between at 0.4 Å. Where a band edge is made of d levels whose shell isn't full, DD-RSH-CAM's gap can be far too wide: by 1 to 3 eV in the monoxides from MnO to NiO (Liu et al., 2020, J. Phys.: Condens. Matter 32, 015502). In our tests it is 0.7 eV too wide in TiO₂, whose shell is empty, and in LiCoO₂, whose cobalt has no moment, it is 6.5 eV where HSE06 gives 4.2.", "Its levels in DD-RSH-CAM aren't settled, since not every run finished soundly.", "Counting from the valence-band top, the study from r²SCAN+rVV10's energies, in HSE06's gap of 1.2 eV, has (0/−1) at 0.96 eV; (−1/−2) at 1.15 eV. That puts (0/−1) 0.22 eV and (−1/−2) 0.03 eV below HSE06's conduction-band bottom.", "These further numbers aren't settled. By DD-RSH-CAM's own states, at 0 and −1, (0/−1) lies 0.12 eV below the conduction-band bottom.", "The remaining notes are on the crystal's structure and ground state.", "At its size, the gap in r²SCAN+rVV10 is typically 20 to 40% too narrow, by our tests, and can be under half the real one."]}, "run_times": {"this_property": ["Our DFT code, r²SCAN DFPT permittivity and Born charges with their ground state (12 atoms, 144 k-points, further k-points of its own for the field's response): 28 s on 16 vCPUs (AMD EPYC).", "Our DFT code, RPA@r²SCAN dielectric matrix at one q-point with its ground state (12 atoms, 9 k-points, 968 empty bands, 150 eV screening cutoff): 29 s on 16 vCPUs (AMD EPYC).", "Our DFT code, DD-RSH-CAM single point, 2 runs (12 atoms, 144 k-points): 2.0 to 2.5 min each on 16 vCPUs (AMD EPYC).", "Our DFT code, DD-RSH-CAM's screened stand-in single point with band energies (12 atoms, 144 k-points, bands at 1 k-point): 2.9 min on 16 vCPUs (AMD EPYC).", "Our DFT code, r²SCAN single point, 2 runs (12 atoms): 7 s (49 k-points) and 13 s (225 k-points) on 4 vCPUs (AMD EPYC).", "Our DFT code, r²SCAN single point with band energies (12 atoms, 144 k-points, bands at 122 k-points): 13 s on 16 vCPUs (AMD EPYC).", "Our DFT code, r²SCAN single point with band energies, 2 runs (12 atoms, 144 k-points): 8 s (bands at 4 k-points) and 9 s (bands at 21 k-points) on 4 vCPUs (AMD EPYC).", "Our DFT code, HSE06 single point with band energies (12 atoms, 144 k-points, bands at 2 k-points): 3.6 min on 16 vCPUs (AMD EPYC).", "Our DFT code, HSE06 single point (12 atoms, 144 k-points): 96 s on 16 vCPUs (AMD EPYC).", "Our DFT code, r²SCAN DFPT Γ-point phonons, permittivity and Born charges with their ground state (12 atoms, 144 k-points, further k-points of its own for the field's response): 68 s on 16 vCPUs (AMD EPYC).", "pydefect, finite-size charge corrections, 11 runs: 2 to 3 s each on 4 vCPUs, summing to 25 s.", "Its runs, timed or not, include those on the perfect crystal, and the semilocal search for the defect's structures."]}}